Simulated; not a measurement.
{"formula": "ZrCrP", "space_group": "P4/nmm", "property": "optical response and colour of a metal", "method": {"name": "r²SCAN", "program": "dft", "known_error": "In our tests on 21 metals, its reflectance near 633 nm missed the measured one by 4 percentage points in the median, but by 19 to 28 in copper, TiN and AuAl₂, and in an earlier test by 38 in VN."}, "notes": ["The spectrum is that of independent particles, without local fields or spin–orbit coupling. The free electrons' damping isn't calculated, but taken as 0.1 eV. The transitions between bands are smeared by 0.1 eV, and their lifetimes, which would smooth peaks and dips, are left out.", "A reflectance is a flat surface's at normal incidence, and the colour is that of its mirror reflection in daylight. They and ε are means over polarisations. The film is free-standing and has that mean ε, and the sunlight is AM1.5G. The sphere is far smaller than the wavelength, and a value for a range is a mean over photon energy.", "These are the figures of the magnetic order that is given, and can change much with that order. The plasma energy and colour can be far off if the moments are false.", "The lowest plasmon is taken as the first energy at which ε₁ rises through zero with an ε₂ under 2, or under 5 if that zero is sharp. The strongest peak of energy loss can lie far higher. Over 8 eV ε₁ often grazes zero, so the plasmon can be many eV wide, and another zero could have counted. Its energy hasn't been tested against measurement.", "The remaining notes are on the crystal's structure and ground state.", "r²SCAN puts the magnetic metals Cr, Fe and Co too low in energy beside many of their compounds, so one that has been made can seem unstable, most of all where that element is among its competing phases.", "r²SCAN can give a metal moments that are too large, or that the real one lacks, and can choose the wrong order.", "r²SCAN's large moments on Cr made several metals' volumes over 5% too large in our tests."], "caution": "The crystal's structure or ground state is in some doubt; see the notes after the results.", "values": {"unscreened_plasma_energy_of_free_electrons_eV": 2.22, "polarisation_of_plasmon_and_onset": "none, as they are those of the mean ε", "lowest_plasmon_eV": 19.45, "interband_onset_eV": null, "reflectance_percent": {"450 nm": 50, "550 nm": 53, "633 nm": 51, "650 nm": 51}, "permittivity_at_633_nm": {"ε1": 3.7, "ε2": 20}, "interband_ε2": {"0.5 eV": 55, "0.75 eV": 45, "1 eV": 47, "1.25 eV": 44, "1.5 eV": 27, "2 eV": 20, "3 eV": 16, "5 eV": 8.8}, "colour_CIELAB": {"L*": 77, "a*": -2, "b*": 2, "C*": 3}, "sunlight_absorbed_by_an_opaque_piece_percent": 43, "daylight_through_a_10_nm_film_percent": 22, "width_of_hyperbolic_range_eV": 0.0, "absorption_of_a_small_sphere_in_water_um2_per_um3": {"400 to 700 nm": 13, "700 to 1350 nm": 4.3}, "mean_interband_ε2_from_800_to_2500_nm": 43}, "structure": {"origin_choice": 2, "cell": {"a": 3.669, "c": 6.879}, "sites": [["Zr", "2c", 0.25, 0.25, 0.3503], ["Cr", "2a", 0.75, 0.25, 0], ["P", "2c", 0.25, 0.25, 0.7556]], "relaxed_in": "r²SCAN", "starting_structure": "a calculated one from the Alexandria database"}, "ground_state": {"method": "r²SCAN", "program": "dft", "energy_above_hull_meV_per_atom": 33, "magnetic_order": "antiferromagnetic"}, "notes_on_the_results": {"notes": ["The free electrons' plasma energy is 2.22 eV (2.2 across c and 2.3 along c). The mean ε₁ first rises through zero at 0.22 eV, but with an ε₂ of 66 that is too damped to count as a plasmon. The lowest zero that is sharp, or has little loss, is the plasmon at 19.45 eV.", "Up to 8 eV, the mean ε₂ of the transitions between bands has local peaks of 61 at 0.4 eV and 54 at 1.1 eV. It is already over 1 at 0.3 eV, the lowest energy that is looked at, so no onset is given. A clear window, in which it stays under 1 just above the plasmon, is looked for only where the plasmon lies under 5 eV.", "At 633 nm, depending on the polarisation, it reflects 49% across c and 55% along c, a contrast of 6 points.", "The absorption of a small sphere of it in water has no strong, clear peak between 0.5 and 5 eV, but rises to 48 μm² per μm³ by 5 eV. The sphere's plasmon needs ε₁ near −3.5 and a small ε₂.", "From 5.50 eV to 6.20 eV, ε₁ is negative for one polarisation and positive for another, and that is the widest of several such stretches. But to count as hyperbolic it has to be larger in size than ε₂ in both, and no such range is 0.05 eV wide. Within that stretch it comes nearest at 5.76 eV, where ε is −0.90 + 8.8i across c and 0.90 + 7.9i along c.", "The remaining notes are on the crystal's structure and ground state.", "The crystal's relaxation began in space group C2/m with 6 atoms in the primitive cell, and ended within 0.03 Å of the higher symmetry of space group P4/nmm.", "Another structure of this formula, one from the Materials Project in space group Pnma, lies 12 meV per atom below the crystal."]}, "run_times": {"this_property": ["r²SCAN single point with independent-particle optics (6 atoms, 968 k-points, 484-point k-mesh for the optics, 81 bands, k·p interpolation between the k-points, spin-polarised): 67 s on 4 vCPUs (AMD EPYC)."]}}